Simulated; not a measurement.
{"formula": "Sr3Hf2O7", "space_group": "I4/mmm", "property": "dielectric response", "method": {"name": "r²SCAN perturbation theory, at 0 K", "program": "dft", "known_error": "In our tests against measurements, in r²SCAN, electronic permittivities under 5, in transition metals' compounds, were typically 10% off (4 crystals), and static ones over 40 were from 6 to 130% too high, the largest worst (8, mostly measured at room temperature)."}, "notes": ["The indices and the reflectance, at normal incidence, hold well below the gap and above the vibrations, and the polarisability is by Clausius and Mossotti's relation. A single permittivity is a mean over directions, and the single index and the reflectance follow from the mean electronic permittivity. The principal indices are listed lowest first, and the birefringence is their spread.", "Tensors have x along a and y in the plane of a and b, and a Born tensor is that of the atom at its site's listed position, with a row for each direction of the field. An element's sites are numbered in the structure's order.", "The listed frequencies are harmonic, at Γ and transverse, with each degenerate set given once. Stability away from Γ wasn't calculated.", "The values leave out spin–orbit coupling.", "The remaining notes are on the crystal's structure and ground state.", "The gap in r²SCAN is typically 20 to 30% too narrow, by our tests."], "caution": "The crystal's structure or ground state is in some doubt; see the notes after the results.", "values": {"static_permittivity": 105, "electronic_permittivity": 3.89, "ionic_permittivity": 101, "refractive_index": 1.97, "principal_refractive_indices": [1.969, 1.969, 1.98], "birefringence": 0.011, "reflectance_below_the_gap": 0.107, "electronic_polarisability_Å3_per_formula_unit": 20.7, "static_permittivity_tensor": [[146, 0, 0], [0, 146, 0], [0, 0, 22.3]], "electronic_permittivity_tensor": [[3.88, 0, 0], [0, 3.88, 0], [0, 0, 3.92]], "born_charges_e": [{"site": "Sr1", "mean": 2.53, "tensor": [[2.57, 0, 0], [0, 2.57, 0], [0, 0, 2.47]]}, {"site": "Sr2", "mean": 2.46, "tensor": [[2.31, 0, 0], [0, 2.31, 0], [0, 0, 2.77]]}, {"site": "Hf", "mean": 5.5, "tensor": [[5.6, 0, 0], [0, 5.6, 0], [0, 0, 5.29]]}, {"site": "O1", "mean": -2.69, "tensor": [[-1.88, 0, 0], [0, -1.88, 0], [0, 0, -4.31]]}, {"site": "O2", "mean": -2.48, "tensor": [[-1.89, 0, 0], [0, -1.89, 0], [0, 0, -3.66]]}, {"site": "O3", "mean": -2.7, "tensor": [[-4.49, 0, 0], [0, -1.87, 0], [0, 0, -1.73]]}], "infrared_active_frequencies_cm-1": [41, 65, 121, 150, 171, 195, 234, 255, 521, 601, 739], "permittivity_that_each_adds": [66.0, 21.4, 2.41, 0.11, 0.32, 5.76, 0.55, 2.84, 0.55, 0.89, 0.01], "other_optical_frequencies_cm-1": [56, 93, 150, 187, 191, 205, 215, 221, 397, 596, 609], "highest_polar_longitudinal_frequency_cm-1": 752}, "structure": {"cell": {"a": 4.108, "c": 20.902}, "sites": [["Sr", "2a", 0, 0, 0], ["Sr", "4e", 0, 0, 0.1865], ["Hf", "4e", 0, 0, 0.4004], ["O", "2b", 0, 0, 0.5], ["O", "4e", 0, 0, 0.3014], ["O", "8g", 0, 0.5, 0.0979]], "relaxed_in": "r²SCAN", "starting_structure": "a calculated one from the Alexandria database"}, "ground_state": {"method": "r²SCAN", "program": "dft", "energy_above_hull_meV_per_atom": 27, "magnetic_order": "none"}, "notes_on_the_results": {"notes": ["Of the 101 that the ions add to the mean permittivity, 66.0 comes from the vibration at 41 cm⁻¹ (kinetic energy 76% Sr and 21% O) and 21.4 from that at 65 cm⁻¹ (65% Sr and 31% O). The polar vibrations' mean frequency, weighted by what each adds and taken over inverse squares, is 48 cm⁻¹.", "The lowest optical vibration's kinetic energy is 76% Sr and 21% O, and the highest one's 98% O.", "The structure's symmetry forbids piezoelectricity.", "The remaining notes are on the crystal's structure and ground state.", "Another structure of this formula, one from the Materials Project in space group Ccce, lies 15 meV per atom below the crystal."]}, "run_times": {"this_property": ["r²SCAN DFPT Γ-point phonons, permittivity and Born charges with their ground state (12 atoms, 64 k-points, further k-points of its own for the field's response): 26 s on 16 vCPUs (AMD EPYC)."]}}